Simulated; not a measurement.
{"title": "Diffusion of Ru through Zr, as an interstitial", "series": ["Guests in Zr, between the sites", "Ru in elemental metals, between the sites"], "method": "Plane-wave PAW DFT in our DFT code, in a neutral periodic cell of the ideal crystal, of fixed size, at 0 K, with no zero-point energy or spin–orbit coupling. The learned potential PET-MAD-S 1.6 proposed starting structures, and gives none of the values. r²SCAN relaxed them with quicker settings: a 2×2×2 k-mesh, a smearing of 0.2 eV, coarser grids, larger cores for a host's late metals, and plane waves that fade out around 390 eV. r²SCAN's energies are single points at those structures, on a 5×5×4 mesh (interpolated from a coarser one) with that cutoff at 450 eV and a search for lower electronic and magnetic states, and are extrapolated from a smearing of 0.1 eV to none. PBEsol, RPBE and optB86b-vdW gave single points on the coarse mesh, with spin only where r²SCAN has moments and with those structures stretched to each one's own lattice, and take r²SCAN's correction for the mesh.", "search": "The potential found 6 forms and tried 44 paths between them. r²SCAN then made 16 relaxations, screened the saddles that could matter by single points, and made 23 climbing-image elastic bands, from bent starts. No saddle's vibrations were calculated. The search lets the guest push out a host atom that stays near, but adds no other defect to the ideal crystal. This is diffusion through the perfect lattice, while in a real film grain boundaries are often much faster.", "definitions": "The migration barrier is the highest saddle of the lowest path found on which the guest can travel without end, over the defect's lowest form. The highest saddle over the guest's own element is the solution energy plus the barrier. The guest comes from hexagonal close-packed Ru. A relaxation volume is by how much the defect would swell the crystal at a fixed shape (which the bulk modulus also assumes), and directions are on the conventional cell's three axes.", "known_errors": "Against measurements, the main method's activation energies, by the lower of both routes, were 24% off on average (0.28 eV, and at worst 56% too low, for Ni in Zr) for 5 fast diffusers in Ti and Zr. Differences between guests in one host were off by 0.26 eV, which is 26% of their mean size, and 6 of the 6 over 0.3 eV had the right sign. That misses our mark for the values. The barrier wasn't checked apart from the other terms. In tests, a final mesh 1.6 times as dense moved 9 barriers by 0.01 eV on average (0.4% of their size, and 0.03 eV at most), and 21 vacancies' formation energies by 0.03 eV on average (1.4% of their size, and 0.13 eV at most). Cells of twice the size moved 14 barriers by 0.09 eV on average (3.0% of their size, and 0.39 eV at most), and 12 vacancies' formation energies by 0.07 eV on average (2.3% of their size, and 0.29 eV at most). VASP in our DFT code's place moved 7 barriers by 0.01 eV on average (0.3% of their size, and 0.02 eV at most), and 4 vacancies' formation energies by 0.01 eV on average (0.3% of their size, and 0.02 eV at most). The search can miss a lower path or form. Of 53 routes that a test searched again, twice as hard and with other potentials, 4 ended with a saddle or a resting form over 0.1 eV lower, and 2 with one that much higher, by up to 23% of the barrier. ", "host": {"name": "Zr", "structure": "hexagonal close-packed", "space_group": "P6_3/mmc (194)", "r²SCAN lattice constants, Å": [3.245, 3.245, 5.155], "r²SCAN bulk modulus, GPa": 95, "supercell": "96 sites, at least 12.98 Å from their images"}, "values": {"migration barrier, eV": {"r²SCAN": 0.26, "PBEsol": 0.26, "RPBE": 0.3, "optB86b-vdW": 0.28}, "solution energy, eV": {"r²SCAN": 0.72, "PBEsol": 0.86, "RPBE": 0.8, "optB86b-vdW": 0.82}, "highest saddle over the guest's own element, eV": {"r²SCAN": 0.98, "PBEsol": 1.12, "RPBE": 1.1, "optB86b-vdW": 1.1}, "highest saddle over the guest on a host's site, eV": {"r²SCAN": 0.81, "PBEsol": 0.9, "RPBE": 0.98, "optB86b-vdW": 0.95}, "directions": "That barrier is for travel in all three dimensions.", "agreement": "r²SCAN, PBEsol, RPBE and optB86b-vdW put the migration barrier from 0.26 to 0.30 eV, a spread of 15% of r²SCAN's value."}, "rates": {"about": "Each is log₁₀ of a rate in s⁻¹, as ν exp(−E/kT) with that functional's energy. ν is 1.8 THz, the frequency in a sine-shaped well of the limiting hop's r²SCAN height, length and mass. That leaves out the entropy and the number of equivalent hops, which can add two or more decades, and an error of 0.1 eV is 0.75 decades at 400 °C. Where the barrier is under a few kT, this law doesn't hold.", "one interstitial's passages over the highest saddle": {"100 °C": {"r²SCAN": 8.8, "PBEsol": 8.8, "RPBE": 8.2, "optB86b-vdW": 8.5}, "400 °C": {"r²SCAN": 10.3, "PBEsol": 10.3, "RPBE": 10.0, "optB86b-vdW": 10.2}, "800 °C": {"r²SCAN": 11.0, "PBEsol": 11.0, "RPBE": 10.8, "optB86b-vdW": 10.9}}}, "the lowest form, in r²SCAN": {"form": "The guest lies off the sites, 1.59 Å from the nearest. Empty or shared sites: Zr (1.6 Å from the guest), Zr (1.6 Å from the guest). An atom of Zr lies off the sites, 2.37 Å from the guest. An atom of Zr lies off the sites, 2.37 Å from the guest.", "guest's nearest atoms' distances, Å": {"Zr": [2.37, 2.37, 2.75, 2.75, 2.75, 2.75]}, "guest's moment, μB": 0.0, "relaxation volume, Å³": 17.1, "atoms around the guest (x y z from it, Å)": "Zr 1.33 -0.77 1.81; Zr -1.34 0.77 -1.80; Zr 2.43 0.47 -1.18; Zr 0.81 -2.34 -1.18; Zr -0.81 2.34 1.19; Zr -2.43 -0.47 1.19; Zr 0.74 3.21 -1.34; Zr -2.41 -2.25 -1.34"}, "the highest saddle, in r²SCAN": {"on a hop in which": "the guest moves 1.91 Å and an atom of Zr moves 1.06 Å", "guest's nearest atoms' distances, Å": {"Zr": [2.46, 2.46, 2.57, 2.78, 2.82, 2.96, 3.09]}, "guest's moment, μB": 0.0, "relaxation volume, Å³": 15.5, "atoms around the guest (x y z from it, Å)": "Zr -2.30 -0.68 -0.55; Zr 2.42 -0.07 -0.43; Zr 0.64 0.92 2.32; Zr 0.47 2.72 -0.36; Zr 0.54 -2.72 -0.47; Zr 0.42 0.80 -2.82; Zr -1.08 -1.90 2.18; Zr -2.59 0.94 2.11"}, "path": {"about": "Energies here are r²SCAN's with the quicker settings, over form A, which is the lowest with the final ones. These hops can be repeated without end, and each round advances the guest by 2.58 Å along [0 0 1] on average.", "forms": {"A": {"energy, eV": 0.0, "form": "The guest lies off the sites, 1.59 Å from the nearest. Empty or shared sites: Zr (1.6 Å from the guest), Zr (1.6 Å from the guest). An atom of Zr lies off the sites, 2.37 Å from the guest. An atom of Zr lies off the sites, 2.37 Å from the guest."}, "B": {"energy, eV": 0.2, "form": "The guest lies off the sites, 1.46 Å from the nearest. Empty or shared site: Zr (1.5 Å from the guest). An atom of Zr lies off the sites, 2.32 Å from the guest."}}, "hops": [{"from": "A", "to": "B", "in which": "the guest moves 1.91 Å and an atom of Zr moves 1.06 Å", "top, eV": 0.28}, {"from": "B", "to": "A", "in which": "the guest moves 1.68 Å", "top, eV": 0.28}]}, "run_times": ["r²SCAN relaxation of the perfect supercell, in our DFT code (96 atoms): 91 s on 16 vCPUs (AMD EPYC).", "r²SCAN single points at the full cutoff, on the fine mesh with a search for lower electronic states, and on the coarse mesh, in our DFT code, 5 runs (96 to 97 atoms): 710 to 1,548 s each on 16 vCPUs (AMD EPYC, Intel Xeon).", "single points in PBEsol, RPBE, optB86b-vdW, in our DFT code, 2 runs (96 to 97 atoms): 165 to 1,246 s each on 8 vCPUs (AMD EPYC).", "relaxations of a reference crystal or molecule in each functional, in our DFT code, 4 runs (2 atoms): 6 to 15 s each on 8 vCPUs (AMD EPYC).", "a search for forms and paths with the learned potential PET-MAD-S 1.6, which only proposes structures (97 atoms): 1,028 s on 8 vCPUs (AMD EPYC).", "a stretch of the search for the lowest path, which is many r²SCAN relaxations and elastic bands, in our DFT code, 9 runs (97 atoms): 1,807 to 4,686 s each on 16 vCPUs (AMD EPYC, Intel Xeon)."]}